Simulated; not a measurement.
{"formula": "Sr3LaBi4Cu2O12", "space_group": "P1", "property": "orbital make-up of the electronic states", "method": {"name": "r²SCAN+U+rVV10 (U = 3 eV on Cu), with Löwdin's projections of the states", "program": "our DFT code", "known_error": "In our tests on eleven compounds of Cr to Ni, VASP's U, which acts on other orbitals than our DFT code's, gave the d states 1 to 9 points more of the valence edge, in one made the lowest empty state another band's, and moved the d states' centre up by up to 0.4 eV and the anion's p down by up to 0.6 in the five where those were compared, while another choice of orbitals often changes a share by 10 to 60% of itself."}, "notes": ["Our DFT code projects the states on free atoms' orbitals, made orthogonal by Löwdin's method, and our own script averages over energy, so counts and shares are approximate.", "A shell's centre is the mean energy of the middle 80% of its filled states, over all its element's atoms, and its marks are the means around their 10% and 90% points. Its count includes its share of the bonds, so a formally empty shell has one too.", "What a shell has below the lowest energy that is counted, as in the 2s bands of N, O and F, is left out, so its count can be short.", "Energies are from the Fermi level, and states are counted down to −12 eV, or −17 for Bi 6s. A shell may have gaps between its marks, so its centre is a mean and needn't be a level. Weight in a distant band can pull a mark far out, and the centre too.", "The U lowers the filled states of the shell that it acts on and raises the empty ones, so these figures depend on its size.", "Densities of states are of both spins, and are converged to about 5%, except beside narrow peaks and in dips. Those at the Fermi level are averaged over about 0.1 eV, so beside a steep edge they take in its tail.", "The rest of the states lies in shells that aren't named, such as most elements' outer s, or in no orbital, as between the atoms. Most metals' empty p shells aren't projected on, so their neighbours' counts and shares take in part of that weight.", "The empty d shell of Sr is projected on for the shares, and not for the counts.", "The d shells of Sr and La are wide enough to take in part of the neighbours' states, so their weight in the filled states and at the Fermi level can be too high.", "The f shell of La is empty in the free atom, so its count is mixed in from other states, and its weight in the filled states and at the Fermi level depends much on the projection.", "These states are calculated without spin–orbit coupling, which would split Bi 6p.", "The remaining notes are on the crystal's structure and ground state.", "r²SCAN+U+rVV10 can choose the wrong magnetic order, or give one to a crystal that really has none."], "caution": "The crystal's structure or ground state is in some doubt; see the notes after the results.", "structure": {"cell": {"a": 5.312, "b": 5.362, "c": 12.302, "alpha": 91.53, "beta": 99.94, "gamma": 89.89}, "sites": [["Sr", "1a", 0, 0, 0], ["Sr", "1a", 0.1145, 0.0214, 0.291], ["Sr", "1a", 0.4976, 0.4997, 0.9944], ["La", "1a", 0.611, 0.5138, 0.2817], ["Bi", "1a", 0.2403, 0.5515, 0.5228], ["Bi", "1a", 0.3741, 0.019, 0.7701], ["Bi", "1a", 0.7386, 0.0183, 0.5252], ["Bi", "1a", 0.8757, 0.5188, 0.7698], ["Cu", "1a", 0.0558, 0.5094, 0.1415], ["Cu", "1a", 0.5558, 0.0086, 0.1416], ["O", "1a", 0.1372, 0.5004, 0.3548], ["O", "1a", 0.131, 0.9382, 0.5093], ["O", "1a", 0.3135, 0.2644, 0.1484], ["O", "1a", 0.313, 0.7569, 0.1526], ["O", "1a", 0.4732, 0.4267, 0.7812], ["O", "1a", 0.4782, 0.9907, 0.9389], ["O", "1a", 0.636, 0.0617, 0.3573], ["O", "1a", 0.6378, 0.6267, 0.5027], ["O", "1a", 0.8054, 0.2624, 0.1479], ["O", "1a", 0.8056, 0.7552, 0.1522], ["O", "1a", 0.9678, 0.9265, 0.7804], ["O", "1a", 0.9814, 0.4924, 0.9383]], "relaxed_in": "r²SCAN+U+rVV10 (U = 3 eV on Cu)", "starting_structure": "a calculated one from the Alexandria database"}, "values": {"filled_shells": {"La 5d": {"electrons_per_atom": 1.2, "centre_eV": -4.71, "lower_mark_eV": -6.8, "upper_mark_eV": -2.8}, "La 4f": {"electrons_per_atom": 0.2, "centre_eV": -3.78, "lower_mark_eV": -6.2, "upper_mark_eV": -2.3}, "Bi 6s": {"electrons_per_atom": 1.6, "centre_eV": -10.93, "lower_mark_eV": -12.2, "upper_mark_eV": -4.5}, "Bi 6p": {"electrons_per_atom": 1.7, "centre_eV": -5.24, "lower_mark_eV": -6.9, "upper_mark_eV": -1.8}, "Cu 3d": {"electrons_per_atom": 9.2, "centre_eV": -4.84, "lower_mark_eV": -6.8, "upper_mark_eV": -2.5}, "O 2p": {"electrons_per_atom": 5.0, "centre_eV": -4.35, "lower_mark_eV": -6.6, "upper_mark_eV": -2.6}}, "states_at_the_fermi_level_per_eV_per_atom": 0.098, "mean_states_per_eV_per_atom_in_ranges_from_the_fermi_level": {"−1.5 to 0 eV": 0.048, "−0.3 to 0 eV": 0.08, "0 to 0.3 eV": 0.12, "0 to 1.5 eV": 0.21}, "shares_at_the_fermi_level_percent": {"Bi 6p": 61, "O 2p": 22, "Bi 6s": 3, "Sr 4d": 2, "La 5d": 1, "Cu 3d": 1, "the rest": 11}, "states_at_the_fermi_level_per_eV_per_atom_of_its_element": {"Sr 4d": 0.011, "La 5d": 0.026, "La 4f": 0.005, "Bi 6s": 0.015, "Bi 6p": 0.33, "Cu 3d": 0.007, "O 2p": 0.039}}, "ground_state": {"method": "r²SCAN+U+rVV10", "program": "our DFT code", "energy_above_hull_meV_per_atom": 64, "magnetic_order": "ferrimagnetic", "kind_of_order_is_decided_in_this_method": false}, "notes_on_the_results": {"notes": ["Within 1.5 eV of the Fermi level the density of states, per eV and atom and averaged over about 0.1 eV, is highest (0.28) at +1.30 eV. Within 1.5 eV of the Fermi level it is lowest (0.024) at −1.00 eV.", "The remaining notes are on the crystal's structure and ground state.", "Its opposed Cu moments are equal, as in an antiferromagnet, and it counts as ferrimagnetic only because no symmetry relates their sites.", "The electrons with a U may settle in several states, and this is the lowest that a search found in this cell.", "The crystal comes out as a metal with its U, which suits insulators: a U favours moments, and an order of charges or orbitals that would open a gap can be missed."]}, "run_times": {"this_property": ["Our DFT code, r²SCAN+U+rVV10 single point with density of states, 2 runs (22 atoms, 147 k-points, 936-point k-mesh for the density of states, spin-polarised): 18 to 19 min each on 16 vCPUs (Intel Xeon).", "Of these, the runs added for the analysis of the shells (methods run: r²SCAN+U+rVV10) used 4.7 vCPU-hours.", "Of these, the runs added for the analysis of the Fermi level (methods run: r²SCAN+U+rVV10) used 5.1 vCPU-hours.", "A calculation may also rest on runs that weren't added for it."]}}